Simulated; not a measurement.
{"material": "LaGa₂ on c-BN(110)", "family": "contacts to nitride semiconductors", "design": {"semiconductor": "c-BN", "face": "(110)", "contact": "LaGa2"}, "name": "LaGa₂ on c-BN(110)", "semiconductor": "c-BN", "semiconductor_face": "(110)", "contact": "LaGa2", "contact_structure": "relaxed from COD 8101139", "contact_space_group": "P6/mmm", "spin": "none, so any magnetic order is left out", "terminating_element": null, "segregated_element": null, "method": "Periodic cells of alternating semiconductor and contact, each with two interfaces and its own orientation of the contact, which takes the strain. The learned potential PET-MAD chose each cell's endings and arrangement. Our DFT code then relaxed all but the semiconductor's middle in r²SCAN (PAW, 480 eV). A barrier joins r²SCAN's Fermi level to the bulk's HSE06 band edges through the electrostatic potential in that middle, with spin–orbit coupling in the valence edge. It and the interface energy are means of the cell's two interfaces. The interface energy is against the bulk semiconductor and the strained contact, whose strain energy is the learned potential's, at the chemical potentials given, which are in the middle of any range that is left free, and against the pure element for any added atoms. That with no reservoir has each cell at the potentials that favour it least, of those that the two crystals allow. A relaxation has settled once its forces are under 0.12 eV/Å and the next step promises under 0.03 eV, or once they are under 0.35 eV/Å and two steps have gained under 0.03 eV.", "check_against_measurements": {"summary": "This method failed its comparison with measurements on such contacts. Against published electron barriers of 13 contacts on GaN and AlN, it was 1.16 eV off (root mean square), though studies of n-type and p-type layers differ by more than that among themselves. Within one study, the difference between two contacts was 1.00 eV off, which is worse than the 0.42 eV of predicting none. AlGaN₂, BN, most compounds and interface energies are unchecked. That comparison came before the search was made to favour stoichiometric faces, and a rerun of most of its cases was still worse than predicting none. The calculated gaps of GaN and AlN are 3.15 and 5.61 eV, against a measured 3.43 (Liu et al., MRS Proceedings) and 6.02 (Physical Review B 82, 075208, 2010). So these values are this method's, and aren't known to be a real contact's.", "properties": {}}, "notes": ["with one cell, the barrier is that of the arrangement found, and another search could give a different one", "every interface is clean and at 0 K; the search lets the outer 3 to 4 Å of each crystal mix, which for a reactive metal can take up most or all of the contact, as that may be only 11 Å thick", "the search is short and can miss the lowest arrangement, and the barriers have no image lowering or band bending", "the k-mesh is shifted to leave out the zone's centre, so states at a band's very edge aren't sampled; a negative barrier means that the Fermi level lies in the band, and its size is rough", "VASP supplied the band edges' small steps from the k-mesh to the true extrema, and the spin–orbit shift", "in choosing the cells, any more or less N than a stoichiometric face has was priced at whichever end of the semiconductor's range of chemical potentials favours it least"], "electron_barrier_eV": 1.96, "hole_barrier_eV": 3.82, "hse06_band_gap_eV": 5.78, "interface_energy_J_per_m2": 3.27, "interface_energy_with_no_reservoir_J_per_m2": 3.81, "values_are": "means over the cells", "cells_without_a_result": 0, "barrier_standard_error_eV": 0.27, "barrier_standard_error_is": "from the 0.27 eV by which such a contact's cells usually scatter", "chemical_potentials_against_the_elements_eV": {"B": -1.32, "N": -1.32, "La": -1.23, "Ga": -0.62}, "cells": [{"contact_face": "(10-10)", "contact_strains_percent": [-1.4, -2.9], "area_angstrom2": 55.4, "formula": "B96Ga18La12N96", "electron_barrier_eV": 1.96, "hole_barrier_eV": 3.82, "interface_energy_J_per_m2": 3.27, "k_mesh": [6, 2, 1], "largest_force_eV_per_angstrom": 0.298, "relaxation_settled": true, "thickest_mixed_layer_angstrom": 0.0, "contact_atoms": 30, "contact_atoms_over_3.6_angstrom_from_the_semiconductors": 24, "structure_from_the_learned_potential": {"lattice_angstrom": [[2.555, 3.613, 0.0], [-10.22, 7.227, 0.0], [2.915, -3.068, 35.291]], "species": ["Ga", "Ga", "Ga", "Ga", "Ga", "Ga", "La", "La", "La", "N", "N", "N", "N", "N", "N", "B", "B", "B", "B", "B", "B", "N", "N", "N", "N", "N", "B", "N", "B", "B", "B", "B", "B", "N", "N", "N", "N", "N", "N", "B", "B", "B", "B", "B", "B", "N", "N", "N", "B", "N", "B", "B", "N", "N", "B", "B", "B", "N", "N", "N", "N", "B", "B", "B", "N", "N", "B", "B", "B", "N", "N", "N", "N", "N", "N", "B", "B", "B", "B", "B", "B", "N", "N", "N", "N", "N", "N", "B", "B", "B", "B", "B", "B", "N", "N", "N", "N", "N", "N", "B", "B", "B", "B", "B", "B", "N", "N", "N", "N", "N", "N", "B", "B", "B", "B", "B", "B", "N", "N", "N", "N", "N", "N", "B", "B", "B", "B", "B", "B", "N", "N", "N", "N", "N", "N", "B", "B", "B", "B", "B", "B", "B", "B", "B", "B", "B", "B", "N", "N", "N", "N", "N", "N", "B", "B", "B", "B", "B", "N", "N", "N", "B", "N", "N", "N", "B", "B", "B", "B", "B", "B", "N", "N", "N", "N", "N", "N", "B", "B", "B", "B", "B", "B", "N", "N", "N", "N", "N", "N", "B", "B", "B", "B", "B", "B", "N", "N", "N", "N", "N", "N", "La", "La", "La", "Ga", "Ga", "Ga", "Ga", "Ga", "Ga", "La", "La", "La", "Ga", "Ga", "Ga", "Ga", "Ga", "Ga", "La", "La", "La"], "cartesian_positions_angstrom": [[-8.166, 7.422, -14.522], [-4.742, 4.964, -14.532], [-1.378, 2.584, -14.445], [-6.5, 6.108, -13.237], [0.309, 1.313, -13.114], [-3.156, 3.696, -13.093], [-6.818, 9.293, -12.135], [-3.585, 6.693, -12.074], [-0.174, 4.178, -12.03], [-5.097, 6.214, -9.631], [-2.569, 6.208, -9.62], [-2.554, 2.574, -9.612], [-7.68, 6.221, -9.602], [-7.66, 9.825, -9.6], [-0.003, 2.641, -9.616], [-6.391, 5.567, -9.368], [1.268, 1.947, -9.366], [-1.284, 5.54, -9.354], [-3.837, 5.532, -9.332], [-1.27, 1.942, -9.35], [-6.382, 9.154, -9.309], [-8.95, 8.088, -8.345], [-3.838, 4.447, -8.332], [-3.838, 8.08, -8.344], [-6.39, 8.053, -8.319], [1.291, 4.47, -8.328], [-7.682, 7.199, -8.307], [-1.282, 4.45, -8.326], [-2.559, 3.568, -8.313], [0.006, -0.015, -8.296], [-5.106, 7.19, -8.308], [-2.566, 7.197, -8.307], [0.011, 3.583, -8.3], [-2.557, 2.678, -7.026], [-7.671, 6.297, -7.028], [-5.116, 6.29, -7.03], [-7.665, 9.91, -7.028], [-2.562, 6.293, -7.036], [0.002, 2.685, -7.022], [1.278, 1.792, -6.985], [-6.396, 5.402, -6.992], [-6.39, 9.011, -6.976], [-1.273, 1.792, -6.98], [-3.837, 5.398, -6.976], [-1.284, 5.397, -6.983], [-8.94, 8.118, -5.75], [-6.384, 8.112, -5.743], [-1.273, 0.893, -5.747], [-5.108, 7.212, -5.729], [-6.389, 4.5, -5.759], [-7.664, 7.217, -5.726], [-2.558, 3.602, -5.727], [-3.832, 4.502, -5.745], [-1.278, 4.496, -5.745], [0.008, 3.605, -5.729], [0.002, -0.003, -5.729], [-5.108, 3.603, -5.734], [-5.122, 6.315, -4.47], [-2.555, 2.706, -4.471], [-7.666, 9.936, -4.473], [-7.663, 6.317, -4.468], [-6.388, 9.032, -4.452], [1.28, 1.805, -4.454], [-1.271, 1.809, -4.456], [0.006, 2.711, -4.47], [-2.561, 6.322, -4.471], [-3.837, 5.418, -4.453], [-1.28, 5.419, -4.454], [-6.393, 5.406, -4.458], [-6.387, 8.13, -3.194], [-3.832, 4.517, -3.194], [-6.387, 4.517, -3.194], [-1.278, 4.517, -3.194], [-8.942, 8.13, -3.194], [-1.278, 0.903, -3.194], [-7.665, 7.227, -3.194], [-5.11, 3.613, -3.194], [-5.11, 7.227, -3.194], [-2.555, 3.613, -3.194], [-10.22, 7.227, -3.194], [0.0, 3.613, -3.194], [-7.665, 6.323, -1.916], [-2.555, 6.323, -1.916], [-5.11, 6.323, -1.916], [-2.555, 2.71, -1.916], [-7.665, 9.936, -1.916], [0.0, 2.71, -1.916], [-6.387, 9.033, -1.916], [-3.832, 5.42, -1.916], [-6.387, 5.42, -1.916], [-1.278, 5.42, -1.916], [1.278, 1.807, -1.916], [-1.278, 1.807, -1.916], [-6.387, 8.13, -0.639], [-3.832, 4.517, -0.639], [-6.387, 4.517, -0.639], [-1.278, 4.517, -0.639], [-8.942, 8.13, -0.639], [-1.278, 0.903, -0.639], [-7.665, 7.227, -0.639], [-5.11, 3.613, -0.639], [-5.11, 7.227, -0.639], [-2.555, 3.613, -0.639], [0.0, 0.0, -0.639], [0.0, 3.613, -0.639], [-7.665, 6.323, 0.639], [-2.555, 6.323, 0.639], [-5.11, 6.323, 0.639], [-2.555, 2.71, 0.639], [-7.665, 9.936, 0.639], [0.0, 2.71, 0.639], [-6.387, 9.033, 0.639], [-3.832, 5.42, 0.639], [-6.387, 5.42, 0.639], [-1.278, 5.42, 0.639], [-8.942, 9.033, 0.639], [-1.278, 1.807, 0.639], [-6.387, 8.13, 1.916], [-3.832, 4.517, 1.916], [-6.387, 4.517, 1.916], [-1.278, 4.517, 1.916], [-8.942, 8.13, 1.916], [-1.278, 0.903, 1.916], [-7.665, 7.227, 1.916], [-5.11, 3.613, 1.916], [-5.11, 7.227, 1.916], [-2.555, 3.613, 1.916], [-10.22, 7.227, 1.916], [0.0, 3.613, 1.916], [-7.665, 6.323, 3.194], [-2.555, 6.323, 3.194], [-5.11, 6.323, 3.194], [-2.555, 2.71, 3.194], [-7.665, 9.936, 3.194], [0.0, 2.71, 3.194], [-6.387, 9.033, 3.194], [-3.832, 5.42, 3.194], [-6.387, 5.42, 3.194], [-1.278, 5.42, 3.194], [1.278, 1.807, 3.194], [-1.278, 1.807, 3.194], [-2.553, 3.61, 4.454], [-0.001, 3.61, 4.455], [-0.002, -0.001, 4.456], [-5.114, 7.222, 4.455], [-7.67, 7.223, 4.457], [-5.112, 3.612, 4.458], [-6.394, 4.511, 4.467], [-8.945, 8.128, 4.467], [-1.278, 4.516, 4.472], [-3.832, 4.512, 4.469], [-1.281, 0.902, 4.471], [-6.392, 8.123, 4.466], [-3.832, 5.41, 5.728], [-6.392, 5.408, 5.726], [-1.282, 5.414, 5.73], [1.273, 1.802, 5.723], [-1.278, 1.799, 5.729], [-2.557, 2.695, 5.749], [-5.114, 6.303, 5.744], [-0.005, 2.699, 5.748], [-6.391, 9.021, 5.727], [-7.667, 9.921, 5.746], [-2.559, 6.312, 5.755], [-7.669, 6.308, 5.751], [-5.11, 7.207, 6.972], [-2.561, 3.6, 6.977], [-7.667, 7.212, 6.986], [-5.112, 3.605, 6.99], [0.003, -0.011, 6.975], [-0.004, 3.6, 6.982], [-8.941, 8.11, 7.018], [-6.395, 4.488, 7.021], [-1.285, 4.492, 7.029], [-3.834, 4.494, 7.03], [-1.278, 0.875, 7.027], [-6.387, 8.098, 7.026], [1.277, 1.789, 8.294], [-1.287, 5.399, 8.302], [-3.832, 5.394, 8.306], [-6.388, 9.011, 8.3], [-6.4, 5.392, 8.303], [-1.279, 1.773, 8.307], [-5.114, 6.258, 8.319], [-2.558, 2.646, 8.33], [-0.01, 2.663, 8.325], [-7.656, 9.893, 8.323], [-7.676, 6.276, 8.342], [-2.561, 6.28, 8.343], [-5.103, 7.365, 9.304], [-2.561, 3.735, 9.325], [0.006, 0.144, 9.338], [-0.006, 3.753, 9.35], [-7.673, 7.371, 9.352], [-5.114, 3.769, 9.364], [-3.844, 8.038, 9.603], [-6.385, 8.018, 9.603], [-8.945, 8.062, 9.602], [1.282, 4.392, 9.605], [-1.295, 4.41, 9.614], [-3.82, 4.416, 9.623], [1.073, 2.343, 12.026], [-2.332, 4.88, 12.079], [-5.586, 7.447, 12.155], [-1.873, 1.923, 13.091], [-8.624, 6.746, 13.11], [-5.231, 4.341, 13.234], [-0.222, 0.607, 14.422], [-3.596, 3.018, 14.518], [-7.021, 5.466, 14.546], [-0.572, 3.687, 15.734], [-3.981, 6.111, 15.791], [-7.402, 8.52, 15.743], [-0.092, 0.763, 16.971], [-3.489, 3.183, 17.013], [-6.908, 5.627, 17.035], [-1.936, 1.75, 18.261], [-5.352, 4.194, 18.278], [-8.776, 6.587, 18.306], [-2.288, 4.885, 19.501], [-5.709, 7.302, 19.558], [1.114, 2.469, 19.54]]}, "structure_relaxed_in_r2scan": {"lattice_angstrom": [[2.555, 3.613, 0.0], [-10.22, 7.227, 0.0], [2.941, -3.035, 35.18]], "species": ["Ga", "Ga", "Ga", "Ga", "Ga", "Ga", "La", "La", "La", "N", "N", "N", "N", "N", "N", "B", "B", "B", "B", "B", "B", "N", "N", "N", "N", "N", "B", "N", "B", "B", "B", "B", "B", "N", "N", "N", "N", "N", "N", "B", "B", "B", "B", "B", "B", "N", "N", "N", "B", "N", "B", "B", "N", "N", "B", "B", "B", "N", "N", "N", "N", "B", "B", "B", "N", "N", "B", "B", "B", "N", "N", "N", "N", "N", "N", "B", "B", "B", "B", "B", "B", "N", "N", "N", "N", "N", "N", "B", "B", "B", "B", "B", "B", "N", "N", "N", "N", "N", "N", "B", "B", "B", "B", "B", "B", "N", "N", "N", "N", "N", "N", "B", "B", "B", "B", "B", "B", "N", "N", "N", "N", "N", "N", "B", "B", "B", "B", "B", "B", "N", "N", "N", "N", "N", "N", "B", "B", "B", "B", "B", "B", "B", "B", "B", "B", "B", "B", "N", "N", "N", "N", "N", "N", "B", "B", "B", "B", "B", "N", "N", "N", "B", "N", "N", "N", "B", "B", "B", "B", "B", "B", "N", "N", "N", "N", "N", "N", "B", "B", "B", "B", "B", "B", "N", "N", "N", "N", "N", "N", "B", "B", "B", "B", "B", "B", "N", "N", "N", "N", "N", "N", "La", "La", "La", "Ga", "Ga", "Ga", "Ga", "Ga", "Ga", "La", "La", "La", "Ga", "Ga", "Ga", "Ga", "Ga", "Ga", "La", "La", "La"], "cartesian_positions_angstrom": [[-8.134, 7.354, -14.448], [-4.708, 4.909, -14.514], [-1.316, 2.522, -14.385], [-6.385, 6.129, -13.18], [0.38, 1.282, -13.01], [-3.032, 3.764, -13.095], [-6.752, 9.18, -12.047], [-3.442, 6.715, -12.036], [-0.128, 4.202, -11.785], [-5.098, 6.276, -9.592], [-2.588, 6.275, -9.575], [-2.545, 2.619, -9.605], [-7.673, 6.272, -9.585], [-7.657, 9.863, -9.576], [0.016, 2.698, -9.566], [-6.39, 5.611, -9.38], [1.272, 1.981, -9.392], [-1.281, 5.532, -9.492], [-3.839, 5.585, -9.314], [-1.266, 1.965, -9.426], [-6.382, 9.193, -9.323], [-8.946, 8.117, -8.332], [-3.832, 4.479, -8.321], [-3.835, 8.129, -8.324], [-6.383, 8.102, -8.297], [1.288, 4.508, -8.316], [-7.672, 7.234, -8.333], [-1.284, 4.497, -8.324], [-2.539, 3.584, -8.366], [-0.005, 0.011, -8.339], [-5.103, 7.234, -8.327], [-2.562, 7.222, -8.338], [0.0, 3.628, -8.326], [-2.558, 2.692, -7.033], [-7.667, 6.322, -7.018], [-5.109, 6.318, -7.022], [-7.665, 9.932, -7.025], [-2.555, 6.311, -7.029], [0.008, 2.71, -7.016], [1.275, 1.808, -7.008], [-6.389, 5.423, -7.004], [-6.39, 9.034, -6.993], [-1.272, 1.809, -7.019], [-3.829, 5.413, -7.003], [-1.277, 5.398, -7.031], [-8.944, 8.123, -5.743], [-6.389, 8.12, -5.74], [-1.275, 0.899, -5.746], [-5.11, 7.219, -5.746], [-6.388, 4.506, -5.746], [-7.67, 7.222, -5.744], [-2.553, 3.601, -5.761], [-3.834, 4.503, -5.749], [-1.279, 4.506, -5.742], [0.002, 3.61, -5.748], [-0.004, -0.004, -5.75], [-5.11, 3.6, -5.754], [-5.111, 6.32, -4.467], [-2.553, 2.709, -4.472], [-7.663, 9.936, -4.468], [-7.666, 6.323, -4.465], [-6.388, 9.031, -4.468], [1.276, 1.809, -4.469], [-1.277, 1.804, -4.472], [-0.002, 2.71, -4.466], [-2.558, 6.321, -4.469], [-3.832, 5.414, -4.473], [-1.276, 5.418, -4.473], [-6.389, 5.418, -4.471], [-6.387, 8.13, -3.194], [-3.832, 4.517, -3.194], [-6.387, 4.517, -3.194], [-1.278, 4.517, -3.194], [-8.942, 8.13, -3.194], [-1.278, 0.903, -3.194], [-7.665, 7.227, -3.194], [-5.11, 3.613, -3.194], [-5.11, 7.227, -3.194], [-2.555, 3.613, -3.194], [-10.22, 7.227, -3.194], [0.0, 3.613, -3.194], [-7.665, 6.323, -1.916], [-2.555, 6.323, -1.916], [-5.11, 6.323, -1.916], [-2.555, 2.71, -1.916], [-7.665, 9.936, -1.916], [0.0, 2.71, -1.916], [-6.387, 9.033, -1.916], [-3.832, 5.42, -1.916], [-6.387, 5.42, -1.916], [-1.278, 5.42, -1.916], [1.278, 1.807, -1.916], [-1.278, 1.807, -1.916], [-6.387, 8.13, -0.639], [-3.832, 4.517, -0.639], [-6.387, 4.517, -0.639], [-1.278, 4.517, -0.639], [-8.942, 8.13, -0.639], [-1.278, 0.903, -0.639], [-7.665, 7.227, -0.639], [-5.11, 3.613, -0.639], [-5.11, 7.227, -0.639], [-2.555, 3.613, -0.639], [0.0, 0.0, -0.639], [0.0, 3.613, -0.639], [-7.665, 6.323, 0.639], [-2.555, 6.323, 0.639], [-5.11, 6.323, 0.639], [-2.555, 2.71, 0.639], [-7.665, 9.936, 0.639], [0.0, 2.71, 0.639], [-6.387, 9.033, 0.639], [-3.832, 5.42, 0.639], [-6.387, 5.42, 0.639], [-1.278, 5.42, 0.639], [-8.942, 9.033, 0.639], [-1.278, 1.807, 0.639], [-6.387, 8.13, 1.916], [-3.832, 4.517, 1.916], [-6.387, 4.517, 1.916], [-1.278, 4.517, 1.916], [-8.942, 8.13, 1.916], [-1.278, 0.903, 1.916], [-7.665, 7.227, 1.916], [-5.11, 3.613, 1.916], [-5.11, 7.227, 1.916], [-2.555, 3.613, 1.916], [-10.22, 7.227, 1.916], [0.0, 3.613, 1.916], [-7.665, 6.323, 3.194], [-2.555, 6.323, 3.194], [-5.11, 6.323, 3.194], [-2.555, 2.71, 3.194], [-7.665, 9.936, 3.194], [0.0, 2.71, 3.194], [-6.387, 9.033, 3.194], [-3.832, 5.42, 3.194], [-6.387, 5.42, 3.194], [-1.278, 5.42, 3.194], [1.278, 1.807, 3.194], [-1.278, 1.807, 3.194], [-2.551, 3.612, 4.469], [0.002, 3.612, 4.473], [0.002, 0.0, 4.47], [-5.11, 7.23, 4.464], [-7.666, 7.228, 4.468], [-5.108, 3.617, 4.467], [-6.388, 4.519, 4.468], [-8.941, 8.132, 4.467], [-1.277, 4.518, 4.472], [-3.829, 4.518, 4.47], [-1.276, 0.903, 4.473], [-6.387, 8.132, 4.469], [-3.83, 5.423, 5.743], [-6.387, 5.422, 5.744], [-1.277, 5.417, 5.752], [1.276, 1.809, 5.747], [-1.276, 1.797, 5.761], [-2.554, 2.704, 5.748], [-5.109, 6.324, 5.74], [-0.004, 2.705, 5.746], [-6.388, 9.035, 5.748], [-7.662, 9.934, 5.745], [-2.554, 6.326, 5.747], [-7.663, 6.321, 5.745], [-5.114, 7.232, 6.997], [-2.552, 3.61, 7.004], [-7.668, 7.233, 7.01], [-5.109, 3.625, 7.009], [0.004, 0.003, 7.018], [-0.007, 3.601, 7.032], [-8.938, 8.133, 7.012], [-6.39, 4.519, 7.016], [-1.284, 4.516, 7.025], [-3.829, 4.521, 7.016], [-1.282, 0.887, 7.033], [-6.389, 8.131, 7.022], [1.276, 1.823, 8.324], [-1.29, 5.419, 8.34], [-3.828, 5.427, 8.329], [-6.39, 9.044, 8.34], [-6.395, 5.427, 8.334], [-1.266, 1.781, 8.365], [-5.107, 6.297, 8.299], [-2.559, 2.674, 8.321], [-0.008, 2.692, 8.32], [-7.654, 9.926, 8.314], [-7.668, 6.311, 8.33], [-2.563, 6.324, 8.324], [-5.106, 7.388, 9.325], [-2.564, 3.78, 9.312], [0.01, 0.159, 9.418], [-0.008, 3.728, 9.487], [-7.672, 7.402, 9.39], [-5.116, 3.805, 9.383], [-3.842, 8.081, 9.586], [-6.382, 8.058, 9.575], [-8.93, 8.117, 9.564], [1.286, 4.424, 9.602], [-1.314, 4.47, 9.576], [-3.823, 4.47, 9.594], [1.119, 2.38, 11.792], [-2.216, 4.893, 12.036], [-5.502, 7.345, 12.051], [-1.788, 1.942, 13.1], [-8.584, 6.688, 13.008], [-5.148, 4.304, 13.173], [-0.08, 0.669, 14.377], [-3.486, 3.074, 14.507], [-6.901, 5.509, 14.46], [-0.48, 3.685, 15.662], [-3.908, 6.112, 15.706], [-7.325, 8.518, 15.618], [-0.056, 0.661, 16.92], [-3.484, 3.1, 16.978], [-6.91, 5.506, 16.968], [-1.757, 1.884, 18.184], [-5.202, 4.308, 18.233], [-8.591, 6.701, 18.252], [-2.193, 4.901, 19.484], [-5.628, 7.312, 19.573], [1.217, 2.486, 19.495]]}}], "notes_on_the_results": {"notes": ["the search could add or remove atoms at the chemical potentials given, as if from a reservoir, and the interface energy includes what that gained; had the two crystals been their only source, with pure elements left over, the same cells would give 3.81 J/m², or less if those elements reacted in turn"]}, "run_times": ["structure search with the learned potential PET-MAD (222 atoms): 758 s on 16 vCPUs (Intel Xeon).", "r²SCAN relaxation in our DFT code (222 atoms): 769 s on 16 vCPUs (AMD EPYC).", "r²SCAN single point in our DFT code (222 atoms): 535 s on 16 vCPUs (AMD EPYC)."]}